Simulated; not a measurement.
{"formula": "NaSbO2", "space_group": "C2/c", "property": "relaxed structure and formation energy", "method": {"name": "r²SCAN", "program": "dft", "known_error": "On oxides and halides in our tests, it missed measured formation enthalpies by 0.07 eV per atom and volumes by 1% on average. Its competing phases and elements may have used any of our builds. Put on one zero, their energies agreed within 0.13 meV per atom in nine of ten, but about one magnetic run in fifty ended in another state."}, "notes": ["A learned potential took the relaxation's first steps, and DFT finished it. No distortion of lower symmetry was looked for, except any that an order of spins or orbitals brings, so the crystal may be unstable against one.", "The values with spin–orbit coupling rest on a further run, with no atom moved. All the others leave it out.", "The hull is built from a list of measured and predicted phases of these elements, in the same method. Most of those were relaxed by a learned potential and then loosely by DFT, which in a few left the potential's cell as it was.", "The formation energy is relative to bcc Na, rhombohedral Sb and O₂ molecules.", "The relaxed crystal is itself among the listed phases, one from the Materials Project.", "The gap in r²SCAN is typically 20 to 30% too narrow, by our tests."], "structure": {"cell": {"a": 7.509, "b": 7.605, "c": 5.545, "beta": 128.62}, "sites": [["Na", "4e", 0, 0.1189, 0.25], ["Sb", "4e", 0, 0.6105, 0.25], ["O", "8f", 0.2003, 0.4445, 0.2457]], "relaxed_in": "r²SCAN", "before_relaxation": {"source": "a calculated one from the Open Quantum Materials Database", "space_group": "C2/c", "cell": {"a": 7.422, "b": 7.388, "c": 5.588, "beta": 128.35}, "sites": [["Na", "4e", 0, 0.123, 0.25], ["Sb", "4e", 0, 0.6146, 0.25], ["O", "8f", 0.2036, 0.4394, 0.2456]]}}, "values": {"formation_energy_eV_per_atom": -1.616, "energy_above_hull_meV_per_atom": 13, "cohesive_energy_eV_per_atom": 3.94, "band_gap_eV": 1.79, "gap_is_direct": false, "least_direct_gap_eV": 1.82, "density_g_per_cm3": 4.75, "volume_Å3_per_atom": 15.46, "magnetic_order": "none", "formation_energy_with_spin_orbit_eV_per_atom": -1.608, "band_gap_with_spin_orbit_eV": 1.79, "least_direct_gap_with_spin_orbit_eV": 1.83, "dimensions_of_bonding": 3, "is_polar": false, "nearest_neighbours_Å": {"Sb–O": 1.98, "Na–O": 2.29}, "neighbours": {"Na": "6 O (2 at 2.29, 2 at 2.60 and 2 at 2.90 Å, the nearest two 156° apart)", "Sb": "4 O (2 at 1.98 and 2 at 2.20 Å) [SbO₄, all to one side, with angles of 78, 88, 101 and 158°]", "O": "2 Sb at 1.98 and 2.20 Å and 3 Na (1 at 2.29, 1 at 2.60 and 1 at 2.90 Å)"}, "shortest_distances_of_other_pairs_Å": {"Sb–Sb": 3.24, "Na–Na": 3.31, "Na–Sb": 3.44}, "lowest_mixture_of_other_formulas": [{"formula": "Na2Sb4O7", "space_group": "C2/c", "share_of_atoms": 0.5, "formation_energy_eV_per_atom": -1.57, "structure_is_from": "the Materials Project"}, {"formula": "Na3SbO4", "space_group": "P2/c", "share_of_atoms": 0.462, "formation_energy_eV_per_atom": -1.829, "structure_is_from": "the Materials Project"}, {"formula": "Sb", "share_of_atoms": 0.038}], "energy_above_that_mixture_meV_per_atom": 13}, "notes_on_the_results": {"notes": ["Through its 6 O, Na shares edges with 4 Na and 3 Sb, and corners with 4 Na (Na–O–Na 152°) and 6 Sb. Through its 4 O, Sb shares edges with 3 Na and 2 Sb, and corners with 6 Na.", "The strongest bonds, judged by their lengths, form a three-dimensional network, which would be layers without the Na–O bonds of 2.90 Å or more.", "Learned potentials relaxed some other structures of this formula and put them higher, and DFT didn't calculate them, so one may still be lower. The nearest is in space group Pbca, and is estimated to lie about 15 meV per atom higher.", "No moments survive from a start with parallel spins.", "The band gap is indirect, from a point near k = (0, 0.8, 0) to the zone-boundary point k = (0, 1, 0). At their nearest, the two edges' k-points lie 0.17 Å⁻¹ apart. The least direct gap lies at the zone-boundary point k = (0, 1, 0). Here k is in the reciprocal axes of the conventional cell."]}, "run_times": {"relaxation_and_ground_state": ["The learned potential PET-MAD, first guess at the structure, which DFT may not use (8 atoms): 9 s on 4 vCPUs (AMD EPYC).", "r²SCAN single point, 3 runs (8 atoms): from 6 s (60 k-points) to 11 s (300 k-points) on 4 vCPUs (Intel Xeon), summing to 26 s.", "r²SCAN relaxation (8 atoms, 75 k-points, 8 steps): 12 s on 4 vCPUs (Intel Xeon).", "r²SCAN single point with band energies, 3 runs (8 atoms, 75 k-points): from 7 s (bands at 25 k-points) to 13 s (bands at 146 k-points) on 4 vCPUs (AMD EPYC), summing to 27 s.", "r²SCAN+SOC single point with band energies (8 atoms, 60 k-points, bands at 13 k-points): 12 s on 4 vCPUs (Intel Xeon).", "Together these used 5.7 vCPU-minutes."]}}